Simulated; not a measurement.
{"formula": "Sr3La3Au4", "space_group": "Amm2", "property": "electric field gradients and quadrupole couplings", "method": {"name": "r²SCAN", "program": "dft", "known_error": "These runs use's own PAW data, which differ from the ground state's."}, "notes": ["The gradients are for atoms at rest. Vzz is the tensor's principal value of largest size. A coupling is the size of eQVzz/h, for the isotope's tabulated quadrupole moment Q (Stone, IAEA, INDC(NDS)-0833, 2021). A site's number counts its element's sites in the structure's order.", "Spin–orbit coupling is left out, which can move the gradients at and beside Au. In our tests it moved some heavy elements' by next to nothing, and Bi's in Bi₂Se₃ by over half."], "caution": "Some of these results are doubtful; see the notes after them.", "structure": {"cell": {"a": 4.2, "b": 11.939, "c": 12.302}, "sites": [["Sr", "2a", 0, 0, 0], ["Sr", "4e", 0.5, 0.2486, 0.4094], ["La", "2a", 0, 0, 0.3055], ["La", "4d", 0, 0.154, 0.6592], ["Au", "2b", 0.5, 0, 0.522], ["Au", "2b", 0.5, 0, 0.7847], ["Au", "4e", 0.5, 0.1421, 0.1639]], "relaxed_in": "r²SCAN", "starting_structure": "a calculated one from the Alexandria database"}, "values": {"sites": {"Sr1": {"Vzz_1e21_V_per_m2": -3.28, "asymmetry": 0.8, "isotope": "87Sr", "quadrupole_coupling_size_MHz": 24.2, "highest_NQR_line_MHz": 3.82}, "Sr2": {"Vzz_1e21_V_per_m2": 4.53, "asymmetry": 0.86, "isotope": "87Sr", "quadrupole_coupling_size_MHz": 33.4, "highest_NQR_line_MHz": 5.22}, "La1": {"Vzz_1e21_V_per_m2": 6.47, "asymmetry": 0.09, "isotope": "139La", "quadrupole_coupling_size_MHz": 32.2, "highest_NQR_line_MHz": 6.9}, "La2": {"Vzz_1e21_V_per_m2": 6.73, "asymmetry": 0.66, "isotope": "139La", "quadrupole_coupling_size_MHz": 33.5, "highest_NQR_line_MHz": 6.85}, "Au1": {"Vzz_1e21_V_per_m2": -15.5, "asymmetry": 0.75, "Vzz_axis": "along c (towards a neighbouring Au)", "isotope": "197Au", "quadrupole_coupling_size_MHz": 205, "highest_NQR_line_MHz": 112}, "Au2": {"Vzz_1e21_V_per_m2": -13.9, "asymmetry": 0.07, "Vzz_axis": "along c (towards a neighbouring Au)", "isotope": "197Au", "quadrupole_coupling_size_MHz": 184, "highest_NQR_line_MHz": 92.0}, "Au3": {"Vzz_1e21_V_per_m2": 5.58, "asymmetry": 0.78, "Vzz_axis": "along a", "isotope": "197Au", "quadrupole_coupling_size_MHz": 73.8, "highest_NQR_line_MHz": 40.5}}}, "ground_state": {"method": "r²SCAN", "program": "dft", "energy_above_hull_meV_per_atom": 54, "magnetic_order": "none"}, "notes_on_the_results": {"notes": ["By Löwdin's projections in the DFT code, Au1's d orbitals hold 9.62 electrons, and dxy + dx²−y² − (dxz + dyz)/2 − dz² is 0.00, with z along the axis of Vzz; Au2's d orbitals hold 9.61 electrons, and dxy + dx²−y² − (dxz + dyz)/2 − dz² is −0.01, with z along the axis of Vzz; Au3's d orbitals hold 9.62 electrons, and dxy + dx²−y² − (dxz + dyz)/2 − dz² is 0.00, with z along the axis of Vzz. These counts move charge from anions to cations, so they compare only between sites with like neighbours, and to about 0.03 electron. A positive imbalance makes Vzz more positive, but uneven p orbitals, which aren't counted, often outweigh it.", "The gradient at Au1, Au2 and Au3 is less sure than the known error says. Those of linear gold(I) were 11 to 38% too small, and those of square-planar gold(III) up to 1.9 mm/s off, most of all where the measured one is near zero.", "At Sr1, Sr2, La1 and La2, a coarser mesh of k-points may change the gradient by up to a quarter, or by 0.04 × 10²¹ V/m² where it is small.", "Where the asymmetry is near 1, Vzz's sign and axis say little."]}, "run_times": {"this_property": ["r²SCAN single point with electric field gradients (10 atoms, 1,300 k-points): 68 s on 16 vCPUs (Intel Xeon).", "r²SCAN single point with electric field gradients on a coarser k-mesh as a check (10 atoms, 640 k-points): 2.1 min on 4 vCPUs (Intel Xeon).", "r²SCAN single point (10 atoms, 288 k-points): 2.0 min on 4 vCPUs (Intel Xeon).", "Together these used 35 vCPU-minutes."]}}